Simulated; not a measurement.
{"title": "GaCl₂* → GaCl* + Cl*, at neighbouring atoms of two dimers in one row (Ge–GaCl₂ and Ge–Cl) on Ge(001)-2×1", "sort": "decomposition of an adsorbed fragment", "process": "epitaxy on Ge from the vapour, or its doping, pretreatment or contamination", "equation": "GaCl₂* → GaCl* + Cl*", "surface": "Ge(001)-2×1: rows of dimers, eight to a cell. It is clean but for the reacting site. The site is neighbouring atoms of two dimers in one row (Ge and Ge), of which the first bears GaCl₂ and the second Cl. In the equation, * marks a group on the surface.", "series": [{"series": "decomposition of an adsorbed fragment, as the reaction changes (crystal: Ge; face: (001)-2×1; cover of the other sites: none; site: neighbouring atoms of two dimers in one row; other atom's group: Cl)", "what_changes": "the reaction", "here": "GaCl₂* → GaCl* + Cl*, at neighbouring atoms of two dimers in one row (Ge–GaCl₂ and Ge–Cl)"}, {"series": "decomposition of an adsorbed fragment, as the site changes (reaction: GaCl₂* → GaCl* + Cl*; crystal: Ge; face: (001)-2×1; cover of the other sites: none; other atom's group: Cl)", "what_changes": "the site", "here": "at neighbouring atoms of two dimers in one row (Ge–GaCl₂ and Ge–Cl)"}, {"series": "decomposition of an adsorbed fragment, as the crystal changes (reaction: GaCl₂* → GaCl* + Cl*; face: (001)-2×1; cover of the other sites: none; site: neighbouring atoms of two dimers in one row; other atom's group: Cl)", "what_changes": "the crystal", "here": "Ge, at neighbouring atoms of two dimers in one row (Ge–GaCl₂ and Ge–Cl)"}], "method": {"slab": "The slab has 7 atomic layers, and was built at the bulk's r²SCAN+rVV10 lattice constants. Its lowest two layers are held, as is the underside's ending of H. The top's reconstruction and cover were chosen, and weren't tested against others. For this record DFT relaxed all but the 64 held atoms of the slab's 148 (GaGe₁₁₂H₃₂Cl₃), in a periodic cell of 16.00 by 16.00 Å at 90° (2.56 nm²) that is 25 Å high.", "dft": "Plane-wave PAW DFT in our DFT code, with a cutoff of 510 eV (around which the plane waves fade out), the single k-point (0.25, 0.25), Gaussian smearing of 0.02 eV and a dipole correction. Structures were converged on r²SCAN+rVV10's own forces, to 0.03 eV/Å unless a doubt says otherwise, by our optimiser, in which a learned potential only chooses the next point. Each energy is then a single point with a search for lower electronic states, magnetic ones included. The values in HSE06-D3(BJ), rev-vdW-DF2 and RPBE are such single points on r²SCAN+rVV10's structures, and not those methods' own minima or saddles. RPBE has no dispersion term, so can put a state that dispersion binds, as it does a large adsorbed molecule, far too high.", "search": "Paths were searched with the potential PET-MAD (PET-MAD-S 1.6, learned from r²SCAN without spin), with D3(BJ) added. From 7 choices of reacting atoms it relaxed 118 poses with the bonds half made, tried to climb from 13 of them to saddles, and drove the bonds from 10 other starts, and found 9 paths, repeats included. The choices were of these sorts: the group's Cl moves to a surface Ge atom that is bonded to its site, and its Ga atom bonds to a surface Ge atom that is bonded to its site; the group's Cl moves to a surface Ge atom that is bonded to its site, and its Ga atom bonds to a surface Ge atom that is two bonds from its site; the group's Cl moves to a surface Ge atom that is two bonds from its site, and its Ga atom bonds to a surface Ge atom that is bonded to its site; the group's Cl moves to a surface Ge atom that is three or more bonds from its site, and its Ga atom bonds to a surface Ge atom that is bonded to its site; the group's Cl moves to a surface Ge atom that is three or more bonds from its site, and its Ga atom bonds to a surface Ge atom that is two bonds from its site. 2 of the lowest paths were then tried in DFT. The record gives one that runs downhill from the gas if there is one, and otherwise the lowest, preferring those without side reactions. Each saddle has a negative curvature in DFT, and was followed down on both sides. A lower path, or another reaction altogether, may exist.", "zero_point_terms": "They are harmonic, from the vibrations of 12 atoms at and around the reacting bonds, with all the others held. Each is for r²SCAN+rVV10's own states, and needn't suit a method whose value is between others. ", "warnings": "The optimiser's points go through the program's interface for dynamics, which can warn of a trajectory's energy whenever the search jumps to an unrelated structure. A real change of electronic state at a given structure shows against its single point, and is then listed as a doubt."}, "known_errors": ["This sort of step missed our check against measurements. Against a barrier that we estimated from the measured lifetime of SiH₃ on Si(001) and an assumed prefactor, with zero-point terms added and the lowest of our mechanisms, r²SCAN+rVV10 was 0.34 eV too low (36% of its size). On the same structures the error was 0.34 eV (37%) in HSE06-D3(BJ), 0.53 eV (56%) in rev-vdW-DF2, 0.40 eV (43%) in RPBE.", "In 94 random steps of this kind, a second search with two to four times the tries found a path more than 0.1 eV lower, or one with no barrier, in 6, where barriers averaged 1.0 eV. Six slower ones hadn't ended, and neither search can find a mechanism that wasn't among its routes.", "On our structures, mostly of non-metals, VASP's single points repeated 133 of r²SCAN+rVV10's barriers to 0.008 eV on average (1% of their mean size), and 159 reaction energies to 0.012 eV (1%). A finer k-mesh moved such values by under 0.01 eV on average (under 1%), and by 0.17 eV at most.", "Energies are electronic ones, extrapolated to no smearing, with no zero-point, thermal or entropy terms and no spin–orbit coupling. They hold for this slab and coverage, and the slab's size wasn't varied for this case."], "doubts": ["Some of these results are doubtful; see the notes after them."], "reacting_bonds": {"site_and_mechanism": "the group's Cl moves to a surface Ge atom that is bonded to its site, and its Ga atom bonds to a surface Ge atom that is two bonds from its site", "bonds_to_form": ["Cl148–Ge12", "Ga146–Ge7"], "bonds_to_break": ["Ga146–Cl148"]}, "outcome": "One saddle was found on the path.", "values": [{"quantity": "barrier, for a later part of the step"}, {"quantity": "reverse barrier, for a part of the step"}, {"quantity": "reaction energy"}, {"quantity": "reaction energy to the lowest product found"}], "notes": ["The first search's path had its top at +0.70 eV from the surface before the step in r²SCAN+rVV10, and a saddle at which none of the step's bonds was clearly changing. So the search was repeated from another seed. That gave a path whose saddles and end reach +0.50 eV, and whose last energy, with any further reactions, is +0.50 eV. It was less sound or not clearly better, so this record gives the first. The first's last energy is +0.27 eV.", "No rate is given, since the barrier or the vibrations that were calculated don't support one."], "states": {"about": "All of these are r²SCAN+rVV10's, unless a key names another method. An atom's number is its place in the cell, and a bonded neighbour is any atom within about 1.3 times the sum of the covalent radii, which at a saddle can be a mere contact. Energies count from the surface before the step, with any arriving gas far away. An imaginary wavenumber is from DFT's curvature along a direction that the optimiser's model gave, so its size is a lower limit. Bader's charges are left out where their basins were doubtful, and on a slab with covalent bonds between like atoms, where their signs can mislead. Löwdin's are on another scale, and are too positive by the electrons that their orbitals miss, as their mean shows. A slab's gap and edges are those of the whole thin slab at its k-points, surface states and underside included, so they aren't the material's own. Those points omit Γ, so they can overstate even the slab's gap, and serve only to compare states. The dipole is the whole cell's, and is positive where its positive end is on top.", "in_order": [{"state": "the surface before the step", "is": "a minimum", "energy_eV": 0.0, "lengths_Å": {"Cl148–Ge12": 5.25, "Ga146–Ge7": 5.63, "Ga146–Cl148": 2.14}, "bonded_neighbours_Å": {"Ge7": "Ge19 2.44, Ge23 2.45, Ge8 2.53", "Ge12": "Ge28 2.43, Ge24 2.43, Ge11 2.50", "Ga146": "Cl148 2.14, Cl147 2.21, Cl145 2.45, Ge11 2.43", "Cl148": "Ga146 2.14"}, "loewdin_charges_e": {"Ge7": 0.21, "Ge12": 0.22, "Ga146": 0.55, "Cl148": -0.26, "mean of all atoms": 0.03}, "gap_eV": {"r²SCAN+rVV10": 0.74, "HSE06-D3(BJ)": 1.08}, "band_edges_from_the_vacuum_eV": {"r²SCAN+rVV10": {"highest_filled": -5.57, "lowest_empty": -4.83}, "HSE06-D3(BJ)": {"highest_filled": -5.68, "lowest_empty": -4.6}}, "dipole_e_Å": -0.71}, {"state": "the path's start", "is": "a minimum", "energy_eV": 0.5, "lengths_Å": {"Cl148–Ge12": 2.21, "Ga146–Ge7": 5.96, "Ga146–Cl148": 4.78}, "other_bonds_since_the_reactants": "Ge10–Cl147 formed, and Ga146–Cl147 parted"}, {"state": "the saddle", "is": "a saddle", "energy_eV": 0.7, "lengths_Å": {"Cl148–Ge12": 2.33, "Ga146–Ge7": 4.68, "Ga146–Cl148": 2.64}, "angles_deg": {"Ga146–Cl148–Ge12": 93, "Cl148–Ga146–Ge7": 91}, "imaginary_wavenumber_per_cm": 24, "bonded_neighbours_Å": {"Ge7": "Ge23 2.44, Ge19 2.44, Ge8 2.53", "Ge12": "Cl148 2.33, Ge24 2.46, Ge28 2.46, Ge11 2.53", "Ga146": "Cl148 2.64, Ge11 2.70", "Cl148": "Ge12 2.33, Ga146 2.64"}, "loewdin_charges_e": {"Ge7": 0.18, "Ge12": 0.25, "Ga146": 0.28, "Cl148": -0.2, "mean of all atoms": 0.03}, "gap_eV": {"r²SCAN+rVV10": 0.32, "HSE06-D3(BJ)": 0.55}, "dipole_e_Å": -0.46, "other_bonds_since_the_reactants": "Ge10–Cl147 formed, and Cl145–Ga146 and Ga146–Cl147 parted"}, {"state": "the path's end", "is": "a minimum", "energy_eV": 0.27, "lengths_Å": {"Cl148–Ge12": 2.2, "Ga146–Ge7": 2.55, "Ga146–Cl148": 4.22}, "bonded_neighbours_Å": {"Ge7": "Ge23 2.48, Ge19 2.49, Ge8 2.63, Ga146 2.55", "Ge12": "Cl148 2.20, Ge24 2.46, Ge28 2.47, Ge11 2.54", "Ga146": "Ge11 2.53, Ge7 2.55, Ge23 2.92", "Cl148": "Ge12 2.20"}, "loewdin_charges_e": {"Ge7": 0.02, "Ge12": 0.3, "Ga146": 0.26, "Cl148": -0.27, "mean of all atoms": 0.03}, "gap_eV": {"r²SCAN+rVV10": 0.34, "HSE06-D3(BJ)": 0.59}, "dipole_e_Å": -0.69, "other_bonds_since_the_reactants": "Ge10–Cl147 and Ge23–Ga146 formed, and Cl145–Ga146 and Ga146–Cl147 parted"}]}, "structures": {"about": "Positions in Å of the reacting groups and the atoms that hold them, with the vacuum along +z. The slab is periodic in its plane, so two bonded atoms may be printed a cell apart. The minima and saddles are r²SCAN+rVV10's.", "the path's start": "Ge7 9.02 4.00 14.94; Ge8 11.40 4.01 15.76; Ge11 8.65 8.06 15.59; Ge12 11.18 8.01 15.27; Ge19 8.11 1.87 14.15; Ge23 8.10 6.11 14.14; Ge24 11.87 5.91 14.16; Ge28 11.85 10.11 14.14; Cl145 7.75 11.50 17.20; Ga146 7.38 8.91 17.88; Cl148 12.05 8.04 17.30", "the saddle": "Ge7 9.01 3.99 14.94; Ge8 11.40 4.01 15.76; Ge11 8.65 8.03 15.53; Ge12 11.15 8.01 15.12; Ge19 8.11 1.87 14.15; Ge23 8.09 6.09 14.10; Ge24 11.90 5.88 14.14; Ge28 11.87 10.15 14.14; Cl145 7.85 11.90 17.28; Ga146 9.20 7.44 18.11; Cl148 11.67 8.03 17.39", "the path's end": "Ge7 8.87 4.05 15.20; Ge8 11.43 4.03 15.82; Ge11 8.76 7.94 15.30; Ge12 11.30 7.97 15.19; Ge19 8.11 1.90 14.19; Ge23 8.15 6.01 13.87; Ge24 11.93 5.84 14.14; Ge28 11.85 10.15 14.16; Cl145 7.81 12.02 17.29; Ga146 8.27 5.96 16.78; Cl148 11.96 7.93 17.29"}, "notes_on_the_results": {"doubts": ["As relaxed, the path's start differs from the surface as it was built and described: it has gained 2 Ge–Cl bonds and has lost 2 Ga–Cl bonds.", "As relaxed, the surface differs from the surface as it was built and described: it has gained 1 Cl–Ga bond.", "The path's start lies 0.50 eV above the surface before the step. No path up to it was converged, so a higher saddle may lie there.", "At the path's start Ga146–Cl148 parted already. No saddle was located for that, and one may lie higher.", "By the saddle, Ge10–Cl147 formed too. The equation doesn't show that, and the energies include it.", "At the saddle none of the step's own bonds is clearly forming or breaking: each is either well beyond a bond's length or little changed by the unstable mode, in which Ga146 moves most. So it's either a very loose saddle or that of another motion on the way, such as a group's turning. Values that rest on it are this path's, and a better path may lie lower."]}, "run_times": ["relaxations with the learned potential PET-MAD and D3(BJ) (148 atoms): 70 s on 8 vCPUs (Intel Xeon).", "r²SCAN+rVV10 relaxation in our DFT code, with the learned potential PET-MAD choosing the steps, 13 runs (148 to 150 atoms): 202 to 3,410 s each on 16 vCPUs (AMD EPYC, Intel Xeon).", "r²SCAN+rVV10 single point in our DFT code, with a search for lower electronic states, 18 runs (148 atoms): 211 to 1,421 s each on 16 vCPUs (AMD EPYC, AMD EPYC 9755, Intel Xeon, Intel Xeon 6975P-C).", "search for the step's paths with the learned potential PET-MAD and D3(BJ), 2 runs (148 atoms): 4,359 to 10,954 s each on 16 vCPUs (AMD EPYC).", "r²SCAN+rVV10 search for saddles and their ends in our DFT code, with the learned potential PET-MAD choosing the steps, 2 runs (148 atoms): 8,013 to 32,821 s each on 16 vCPUs (Intel Xeon).", "a run of our DFT code that needed more memory (151 atoms): 624 s on 16 vCPUs (AMD EPYC).", "r²SCAN+rVV10 relaxation in our DFT code, with the learned potential PET-MAD choosing the steps (151 atoms): 827 s on 32 vCPUs (AMD EPYC).", "rev-vdW-DF2 single point in our DFT code, with a search for lower electronic states, 2 runs (148 atoms): 171 to 174 s each on 16 vCPUs (AMD EPYC, Intel Xeon).", "RPBE single point in our DFT code, with a search for lower electronic states, 2 runs (148 atoms): 220 to 308 s each on 16 vCPUs (AMD EPYC, Intel Xeon).", "HSE06-D3(BJ) single point in our DFT code, with a search for lower electronic states, 2 runs (148 atoms): 42 to 45 s each on one H100.", "rev-vdW-DF2 single points on 2 structures in our DFT code, with a search for lower electronic states (148 atoms): 870 s on 16 vCPUs (Intel Xeon).", "RPBE single points on 2 structures in our DFT code, with a search for lower electronic states (148 atoms): 519 s on 16 vCPUs (Intel Xeon 6975P-C).", "HSE06-D3(BJ) single points on 2 structures in our DFT code, with a search for lower electronic states (148 atoms): 73 s on one H100.", "r²SCAN+rVV10 force constants by finite differences in our DFT code, 6 runs (148 atoms): 1,520 to 3,601 s each on 16 vCPUs (AMD EPYC, Intel Xeon, Intel Xeon 6975P-C).", "rev-vdW-DF2 single points on 3 structures in our DFT code, with a search for lower electronic states (148 atoms): 436 s on 16 vCPUs (AMD EPYC).", "RPBE single points on 3 structures in our DFT code, with a search for lower electronic states (148 atoms): 410 s on 16 vCPUs (AMD EPYC).", "HSE06-D3(BJ) single points on 3 structures in our DFT code, with a search for lower electronic states (148 atoms): 122 s on one H100.", "search for the lowest product with the learned potential PET-MAD and D3(BJ) (148 atoms): 491 s on 16 vCPUs (AMD EPYC)."]}